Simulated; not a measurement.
{"formula": "ScNbO4", "space_group": "Pnc2", "property": "doping limits", "method": {"name": "r²SCAN supercells of the charged native defects, at one k-point, relaxed in VASP, given their energies by single points in our DFT code, corrected for their size, and set against HSE06's band edges", "program": "VASP 6.6.1 for the supercells' structures, with our DFT code for their energies, our DFT code for the band edges and the permittivity, and pydefect 0.10.1 for the correction", "known_error": "Where two crystals' limits differed by 0.75 eV or more, the one with the lower value had reached the higher measured carrier density in 26 of 26 p-type pairs, mostly against three oxides, and 36 of 47 n-type ones, and in wide gaps the limits can be too hopeful by 0.7 eV or more. Those tests had VASP's energies for the supercells, and not our DFT code's. The cells weren't relaxed again in our DFT code, which would usually change the energies only slightly."}, "notes": ["The limits are from vacancies of Sc, Nb and O; interstitial Sc, Nb and O; the antisites O on Sc, O on Nb, Sc on O, Nb on O, Nb on Sc and Sc on Nb. Net charges are in brackets, with any spin. With its electrons paired, each is taken at its usual charges, or, if it has none, at growing charges of both signs, up to one that is too great for it, and beyond 4 only as far as its ions' full charges lead. Unpaired electrons are tried where one of those states has a level for them. A listed state needn't be the defect's stable one anywhere in the gap, and at a high charge may include carriers that the host traps beside it. The supercell has 96 atoms, and its images lie 11.2 Å apart. There, at one mean-value k-point, away from Γ, VASP relaxed 88 defect structures with PBEsol, and then, with r²SCAN, each defect's best at each charge that it held. A relaxation stops, often at its first step in the second functional, once it is predicted to gain under 4 meV more in the first or 8 meV in the second, and that gain is counted. One that runs out of steps may have up to 50 meV left. The size correction (after Kumagai and Oba) uses a static permittivity of 18 to 29 by axis.", "A limit is the Fermi level at which the first of these native defects costs nothing, and says nothing of whether a dopant dissolves or is shallow.", "Aligned by the mean electrostatic potential, HSE06's valence-band top lies 0.71 eV below r²SCAN's, and its conduction-band bottom 0.43 eV above r²SCAN's, whose gap is 3.78 eV with the supercell's settings. HSE06 can make a gap this wide too narrow, and both limits too hopeful. In our tests the limits were up to 0.7 eV too hopeful in main-group oxides and nitrides, and the gaps fell shortest in salts, while those of titanates and a tantalate were about right. The chemical potentials are bounded by the crystal's competing phases, calculated in our DFT code with r²SCAN at 0 K, and by O₂ at 1000 K and 1 bar, with free energies from CODATA and the NIST-JANAF tables. Any lower form of its own formula is ignored.", "The remaining notes are on the crystal's structure and ground state.", "In a wide-gap oxide of Ti, V, Nb, Ta, Mo or W, the gap in r²SCAN is typically 0 to 15% below the measured edge of absorption, by our tests."], "structure": {"cell": {"a": 5.104, "b": 4.813, "c": 5.705}, "sites": [["Sc", "2a", 0, 0, 0], ["Nb", "2b", 0.5, 0, 0.3667], ["O", "4c", 0.189, 0.2115, 0.2853], ["O", "4c", 0.337, 0.7397, 0.5658]], "relaxed_in": "r²SCAN", "starting_structure": "a calculated one from the Alexandria database"}, "values": {"host_band_gap_eV": 4.92, "p_type_limit_above_valence_band_eV": 2.18, "n_type_limit_below_conduction_band_eV": 0.47, "growth_for_these_limits": "the best for each doping", "are_only_lower_bounds": true}, "ground_state": {"method": "r²SCAN", "program": "our DFT code", "energy_above_hull_meV_per_atom": 14, "magnetic_order": "none"}, "notes_on_the_results": {"notes": ["The formation energies and limits are from single points in our DFT code with r²SCAN, at the same k-point, on the structures that VASP relaxed in that functional. The elements' energies are our DFT code's too, as the chemical potentials are. The structures, the spins and the orbitals that decide which states count are VASP's. So are r²SCAN's own gap and band edges above, and the energy by which the perfect crystal traps a carrier, which therefore compares only roughly with the energies here.", "p-type limit: 2.18 eV, counted from the valence-band top into the gap. With the Fermi level there, Nb on Sc (2+) costs nothing. This is in the growth that favours p-type doping most, with chemical potentials, counted from the elements at 0 K, of −7.98 eV for Sc, −7.69 eV for Nb and −1.10 eV for O, in equilibrium with O₂ gas at 1000 K and 1 bar and solid Sc₁₁Nb₃O₂₄ from the Materials Project.", "In that growth, with the Fermi level at the valence-band top, the formation energies, in the order in which the donors would pin it, are −4.37 eV for Nb on Sc (2+), −2.55 eV for the O vacancy (2+), −8.10 eV for Nb on O (7+), −4.33 eV for interstitial Nb (4+, spin 1/2), −5.36 eV for Sc on O (5+), −5.43 eV for Nb on O (6+, spin 1/2), −2.47 eV for Sc on O (4+, spin 1/2), −2.91 eV for Nb on O (5+), −0.48 eV for Nb on Sc (+, spin 1/2), −0.33 eV for interstitial Sc (2+, spin 1/2), 0.12 eV for Nb on O (4+, spin 1/2), 1.02 eV for Sc on O (3+), 1.02 eV for the O vacancy (+, spin 1/2), 3.43 eV for Nb on O (3+), 4.55 eV for O on Sc (2+, spin 1/2), 5.02 eV for Sc on O (2+, spin 1/2), 6.62 eV for Nb on O (2+, spin 1/2), 7.04 eV for O on Nb (2+, spin 1/2), 5.53 eV for O on Sc (+, spin 1), 8.57 eV for O on Nb (+, spin 1), 8.72 eV for Sc on O (+) and 10.29 eV for Nb on O (+). The energy of interstitial Nb (5+) isn't given, since its structure may not be the lowest. The energy of interstitial Sc (3+) isn't given, since its structure may not be the lowest. Nb on Sc (2+) has 6 O at 1.92 to 2.11 Å, where Sc had 6 O at 2.09 to 2.15 Å.", "n-type limit: 0.47 eV, counted from the conduction-band bottom into the gap. With the Fermi level there, Sc on Nb (2−) costs nothing. This is in the growth that favours n-type doping most, with chemical potentials, counted from the elements at 0 K, of −4.33 eV for Sc, −1.01 eV for Nb and −3.68 eV for O, in equilibrium with solid NbO₂ from the Materials Project and solid ScNb₃O₆ from our own calculations.", "In that growth, with the Fermi level at the conduction-band bottom, the formation energies, in the order in which the acceptors would pin it, are −0.93 eV for Sc on Nb (2−), −0.52 eV for the Sc vacancy (3−), 0.43 eV for O on Sc (5−), 0.60 eV for the Nb vacancy (5−), 0.64 eV for interstitial O (3−, spin 1/2), 2.90 eV for O on Sc (4−, spin 1/2), 4.89 eV for O on Nb (5−), 4.32 eV for O on Sc (3−), 7.09 eV for O on Nb (4−, spin 1/2), 2.84 eV for Sc on Nb (−, spin 1/2), 9.65 eV for O on Nb (3−), 3.43 eV for interstitial O (−, spin 1/2), 7.18 eV for O on Sc (2−, spin 1/2), 4.69 eV for Nb on O (−), 11.97 eV for O on Nb (2−, spin 1/2), 9.95 eV for O on Sc (−) and 15.02 eV for O on Nb (−, spin 1). The energy of interstitial O (2−) isn't given, since its structure may not be the lowest. Where a defect costs more at a greater charge, by these energies it never takes that charge with the Fermi level in the gap. For the Nb vacancy (4−) and a lower form of O on Sc (5−) there is only a rough estimate from PBEsol, by which each would pin the Fermi level later. Sc on Nb (2−) has 6 O at 2.03 to 2.23 Å, where Nb had 6 O at 1.88 to 2.23 Å.", "O on Sc (3+) and O on Nb (3+) are left out, since each doesn't hold that charge here, and takes electrons from the valence band or from distant atoms. O on Nb (7−), O on Nb (6−), Sc on O (−), Nb on O (3−) and Nb on O (2−) are left out, since each doesn't hold that charge here, and gives electrons to the conduction band or to distant atoms. Whether a defect holds a charge was tested only in PBEsol or r²SCAN, so a state that is left out might be held with the Fermi level between r²SCAN's band edge and HSE06's. A hole or an electron in a wide orbital that is made of a band's own states is taken to move with that band's edge from r²SCAN to HSE06. The formation energies above include that change, which is 0.43 eV for interstitial O (3−, spin 1/2).", "A self-trapped electron in the perfect crystal, which isn't counted here, costs nothing with the Fermi level 0.51 eV below the conduction-band bottom, by VASP, so it may pin the Fermi level there first.", "The remaining notes are on the crystal's structure and ground state.", "The crystal lies 14 meV per atom above another structure of this formula, one from the Materials Project in space group P2/c."]}, "run_times": {"this_property": ["Our DFT code, r²SCAN single point (12 atoms, 72 k-points): 8 s on 4 vCPUs (AMD EPYC).", "Our DFT code, HSE06 single point with band energies (12 atoms, 36 k-points, bands at 2 k-points): 35 s on 16 vCPUs (AMD EPYC).", "Our DFT code, r²SCAN single point with band energies (12 atoms, 128 k-points, bands at 4 k-points): 10 s on 4 vCPUs (AMD EPYC).", "Our DFT code, r²SCAN DFPT Γ-point phonons, permittivity and Born charges with their ground state (12 atoms, 72 k-points, further k-points of its own for the field's response): 21 s on 16 vCPUs (AMD EPYC).", "pydefect, finite-size charge corrections, 135 runs: 2 to 4 s each on 4 vCPUs, summing to 6.0 min.", "Our DFT code, r²SCAN single point, 43 runs (1 k-point): from 17 s (96 atoms, charged cell) to 4.5 min (96 atoms, spin-polarised, charged cell) on 4 vCPUs (Intel Xeon), summing to 77 min.", "Its runs, timed or not, include those on the perfect crystal, and any on an element, but not those behind its hull of competing phases."]}}